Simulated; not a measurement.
{"formula": "CaSc3Se4", "space_group": "P4/mmm", "property": "plasma frequency and Fermi velocity", "method": {"name": "r²SCAN", "program": "The DFT code and BoltzTraP2 26.3.1", "known_error": "In our tests on 28 metals, its plasma frequencies missed the measured ones by 13% in the median and were mostly too high, most of all in the magnets Fe and FeSn, at 1.7 and 2.6 times the measured."}, "notes": ["BoltzTraP2 interpolated the bands from 1944 irreducible k-points. The sums over the Fermi surface are at 300 K, without spin–orbit coupling. The plasma frequency is Drude's, unscreened. All electrons are taken to have one mean free path λ, which isn't calculated. Correlations that make electrons heavier are left out."], "values": {"plasma_frequency_eV": 4.26, "rms_fermi_velocity_1e5_m_per_s": 5.28, "resistivity_times_mean_free_path_1e-16_ohm_m2": 15.3, "lowest_plasma_frequency_eV": 2.41, "highest_plasma_frequency_eV": 4.93, "resistivity_times_mean_free_path_along_best_axis_1e-16_ohm_m2": 11.9, "resistivity_times_mean_free_path_along_worst_axis_1e-16_ohm_m2": 35.1}, "structure": {"cell": {"a": 3.94, "c": 11.151}, "sites": [["Ca", "1a", 0, 0, 0], ["Sc", "1b", 0, 0, 0.5], ["Sc", "2h", 0.5, 0.5, 0.261], ["Se", "1c", 0.5, 0.5, 0], ["Se", "1d", 0.5, 0.5, 0.5], ["Se", "2g", 0, 0, 0.2565]], "relaxed_in": "r²SCAN", "starting_structure": "a calculated one from the Open Quantum Materials Database"}, "ground_state": {"method": "r²SCAN", "program": "dft", "energy_above_hull_meV_per_atom": 69, "magnetic_order": "none"}, "notes_on_the_results": {"notes": ["The plasma frequency is 4.93 eV in the ab plane and 2.41 along c, with a root mean square of 4.26. On their own k-mesh, these sums have 0.54 states per eV and atom at the Fermi level.", "The resistivity times λ is 11.9 × 10⁻¹⁶ Ω m² in the ab plane and 35.1 along c, with a harmonic mean of 15.3."]}, "run_times": {"this_property": ["r²SCAN single point with band energies, 2 runs (8 atoms, 256 k-points): 19 s (bands at 56 k-points) and 27 s (bands at 126 k-points) on 4 vCPUs (Intel Xeon).", "r²SCAN single point with band energies, 7 runs (8 atoms, 256 k-points): from 8 s (bands at 320 k-points) to 32 s (bands at 1,944 k-points) on 16 vCPUs, summing to 99 s.", "BoltzTraP2, band interpolation and Boltzmann transport, 5 runs (8 atoms, 8 bands): from 6 s (56 irreducible k-points) to 41 s (1,944 irreducible k-points) on 4 vCPUs (AMD EPYC), summing to 71 s.", "Together these used 34 vCPU-minutes."]}}